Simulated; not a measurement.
{"formula": "La5CuTi2O7S5", "space_group": "Pnma", "property": "electric field gradients and quadrupole couplings", "method": {"name": "r²SCAN", "program": "dft", "known_error": "In our tests on 74 crystals, 83 quadrupole couplings of various elements lay typically 10% from the measured ones, and within 25% four times in five, though small ones can be far off."}, "notes": ["The gradients are for atoms at rest. Vzz is the tensor's principal value of largest size. A coupling is the size of eQVzz/h, for the isotope's tabulated quadrupole moment Q (Stone, IAEA, INDC(NDS)-0833, 2021). A site's number counts its element's sites in the structure's order.", "The remaining notes are on the crystal's structure and ground state.", "r²SCAN puts Cu's and Ag's filled d levels too high, so such a compound's gap is typically 0.8 to 1.5 eV too narrow, and can close."], "caution": "Some of these results are doubtful; see the notes after them.", "structure": {"cell": {"a": 19.443, "b": 3.956, "c": 18.247}, "sites": [["La", "4c", 0.0124, 0.25, 0.1222], ["La", "4c", 0.1063, 0.25, 0.4999], ["La", "4c", 0.1953, 0.25, 0.2109], ["La", "4c", 0.318, 0.25, 0.4692], ["La", "4c", 0.4595, 0.25, 0.8029], ["Cu", "4c", 0.3578, 0.25, 0.1452], ["Ti", "4c", 0.1226, 0.25, 0.8267], ["Ti", "4c", 0.3032, 0.25, 0.8852], ["O", "4c", 0.0292, 0.25, 0.8067], ["O", "4c", 0.0737, 0.25, 0.2452], ["O", "4c", 0.2001, 0.25, 0.4021], ["O", "4c", 0.2051, 0.25, 0.8909], ["O", "4c", 0.325, 0.25, 0.7898], ["O", "4c", 0.3798, 0.25, 0.3422], ["O", "4c", 0.3938, 0.25, 0.9224], ["S", "4c", 0.0684, 0.25, 0.9671], ["S", "4c", 0.1722, 0.25, 0.7081], ["S", "4c", 0.2806, 0.25, 0.0457], ["S", "4c", 0.3699, 0.25, 0.6188], ["S", "4c", 0.4684, 0.25, 0.0944]], "relaxed_in": "r²SCAN", "starting_structure": "a measured one from the Crystallography Open Database"}, "values": {"sites": {"La1": {"Vzz_1e21_V_per_m2": 2.92, "asymmetry": 0.16, "isotope": "139La", "quadrupole_coupling_size_MHz": 14.5, "highest_NQR_line_MHz": 3.11}, "La2": {"Vzz_1e21_V_per_m2": 14.9, "asymmetry": 0.62, "isotope": "139La", "quadrupole_coupling_size_MHz": 74.1, "highest_NQR_line_MHz": 15.2}, "La3": {"Vzz_1e21_V_per_m2": 11.5, "asymmetry": 0.66, "isotope": "139La", "quadrupole_coupling_size_MHz": 57.2, "highest_NQR_line_MHz": 11.7}, "La4": {"Vzz_1e21_V_per_m2": -5.84, "asymmetry": 0.77, "isotope": "139La", "quadrupole_coupling_size_MHz": 29.1, "highest_NQR_line_MHz": 5.83}, "La5": {"Vzz_1e21_V_per_m2": 14.3, "asymmetry": 0.08, "isotope": "139La", "quadrupole_coupling_size_MHz": 71.4, "highest_NQR_line_MHz": 15.3}, "Cu": {"Vzz_1e21_V_per_m2": -0.7, "asymmetry": 0.14, "Vzz_axis": "at 43° to its shortest bond (to S)", "isotope": "63Cu", "quadrupole_coupling_size_MHz": 3.72, "highest_NQR_line_MHz": 1.87}, "Ti1": {"Vzz_1e21_V_per_m2": 6.93, "asymmetry": 0.65, "isotope": "49Ti", "quadrupole_coupling_size_MHz": 41.4, "highest_NQR_line_MHz": 8.47}, "Ti2": {"Vzz_1e21_V_per_m2": -6.42, "asymmetry": 0.38, "isotope": "49Ti", "quadrupole_coupling_size_MHz": 38.3, "highest_NQR_line_MHz": 8.09}, "O1": {"Vzz_1e21_V_per_m2": 0.75, "asymmetry": 0.33, "isotope": "17O", "quadrupole_coupling_size_MHz": 0.465, "highest_NQR_line_MHz": 0.137}, "O2": {"Vzz_1e21_V_per_m2": -1.91, "asymmetry": 0.18, "isotope": "17O", "quadrupole_coupling_size_MHz": 1.18, "highest_NQR_line_MHz": 0.353}, "O3": {"Vzz_1e21_V_per_m2": -2.54, "asymmetry": 0.87, "isotope": "17O", "quadrupole_coupling_size_MHz": 1.57, "highest_NQR_line_MHz": 0.424}, "O4": {"Vzz_1e21_V_per_m2": 2.27, "asymmetry": 0.25, "isotope": "17O", "quadrupole_coupling_size_MHz": 1.4, "highest_NQR_line_MHz": 0.416}, "O5": {"Vzz_1e21_V_per_m2": 0.48, "asymmetry": 0.92, "isotope": "17O", "quadrupole_coupling_size_MHz": 0.294, "highest_NQR_line_MHz": 0.079}, "O6": {"Vzz_1e21_V_per_m2": -2.51, "asymmetry": 0.78, "isotope": "17O", "quadrupole_coupling_size_MHz": 1.55, "highest_NQR_line_MHz": 0.426}, "O7": {"Vzz_1e21_V_per_m2": -0.72, "asymmetry": 0.83, "isotope": "17O", "quadrupole_coupling_size_MHz": 0.448, "highest_NQR_line_MHz": 0.122}, "S1": {"Vzz_1e21_V_per_m2": 2.01, "asymmetry": 0.13, "isotope": "33S", "quadrupole_coupling_size_MHz": 3.38, "highest_NQR_line_MHz": 1.69}, "S2": {"Vzz_1e21_V_per_m2": -2.83, "asymmetry": 0.96, "isotope": "33S", "quadrupole_coupling_size_MHz": 4.75, "highest_NQR_line_MHz": 2.72}, "S3": {"Vzz_1e21_V_per_m2": 3.87, "asymmetry": 0.5, "isotope": "33S", "quadrupole_coupling_size_MHz": 6.5, "highest_NQR_line_MHz": 3.38}, "S4": {"Vzz_1e21_V_per_m2": -1.93, "asymmetry": 0.23, "isotope": "33S", "quadrupole_coupling_size_MHz": 3.24, "highest_NQR_line_MHz": 1.63}, "S5": {"Vzz_1e21_V_per_m2": 4.74, "asymmetry": 0.23, "isotope": "33S", "quadrupole_coupling_size_MHz": 7.95, "highest_NQR_line_MHz": 4.01}}}, "ground_state": {"method": "r²SCAN", "program": "dft", "energy_above_hull_meV_per_atom": 0, "magnetic_order": "none"}, "notes_on_the_results": {"notes": ["Among the atoms of Cu, Vzz lies along 2 different directions.", "By Löwdin's projections, Cu's d orbitals hold 9.77 electrons, and dxy + dx²−y² − (dxz + dyz)/2 − dz² is −0.01, with z along the axis of Vzz. These counts move charge from anions to cations, so they compare only between sites with like neighbours, and to about 0.03 electron. A positive imbalance makes Vzz more positive, but uneven p orbitals, which aren't counted, often outweigh it.", "Where the asymmetry is near 1, Vzz's sign and axis say little."]}, "run_times": {"this_property": ["r²SCAN single point with electric field gradients (80 atoms, 32 k-points): 70 s on 16 vCPUs (AMD EPYC).", "r²SCAN single point (80 atoms, 32 k-points): 2.1 min on 16 vCPUs (AMD EPYC).", "Together these used 52 vCPU-minutes."]}}